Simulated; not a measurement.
{"material": "amorphous Hf₅₅Sr₂₅La₂₀ oxide", "family": "amorphous high-κ oxides", "design": {"base": "Hf", "second": "Sr", "second_percent": 25, "third": "La", "third_percent": 20, "fourth": null, "fourth_percent": 0, "nitrogen": 0}, "nominal_atomic_percent": {"Hf": 20.75, "La": 7.55, "O": 62.26, "Sr": 9.43}, "method": "One cell of this glass, which learned potentials quenched from the melt and DFT then relaxed. One cell's values scatter about the glass's. Springs kept the hot anions from pairing. So fast a quench leaves more disorder than a real glass has, and the composition may really crystallise or unmix. VASP then calculated the cells in r²SCAN+rVV10 at one k-point, without spin. A cell counts as relaxed if no force is over 0.15 eV/Å. A learned potential proposes how the ions follow a strain or a field, and directions in which it slides are pinned. That can leave one cell's modulus a fifth too high. The moduli are Voigt's averages, an upper bound. Neighbours are counted within 1.32 times the cation's usual distance to its three nearest anions, and their means are over the cations. The mean bond length averages each kind of bond's median. The formation energy is from the elements' crystals and molecules, whose runs had their own cutoff and k-meshes, with no correction. The electrons' responses are plain r²SCAN's. The spectrum is of independent electrons on a finer mesh, with the empty bands raised by HSE06's shift. Tauc's line is fitted where α is 30,000 to 200,000 per cm, and no gap is given where it ends well below the cells' lowest transitions. The index is at 633 nm, from ε∞ in a finite field, with that spectrum's dispersion.", "check_against_measurements": {"summary": "Against measurements on dense films and bulk glasses of oxides and oxynitrides, this method's mean error, and its root-mean-square error in a change, were: density 1% low and 5% (45 cases); Young's modulus 18% low and 21% (29 cases); index 1% high and 3% (34 cases); dielectric constant κ 3% low and 37% (76 cases); Tauc gap 13% low and 23% (31 cases, and 1 with no value). Over amorphous materials of all sorts, they were 1% high and 2% for 50 bond lengths, and 1% high and 13% for 53 coordination numbers. No formation energy or thermal conductivity was compared.", "properties": {"density": {"bar": "met", "least_change_taken_as_resolved": "12%"}, "Young's modulus": {"bar": "missed, with an error in a change of 21% (23% among films), against a bar of 11% and 64% for predicting no change", "least_change_taken_as_resolved": "26%"}, "refractive index": {"bar": "missed, with an error in a change of 4.1% among films, against a bar of 3.5% and 19% for predicting no change", "least_change_taken_as_resolved": "7%"}, "dielectric constant κ": {"bar": "missed, with an error in a change of 37% (45% among films), against a bar of 15% and 90% for predicting no change", "least_change_taken_as_resolved": "57%"}, "Tauc gap": {"bar": "missed, with an error in a change of 23%, against a bar of 9% and 39% for predicting no change", "least_change_taken_as_resolved": "26%"}, "mean bond length": {"bar": "missed, with an error in a change of 2.7% among films, against a bar of 2% and 22% for predicting no change", "least_change_taken_as_resolved": "4%"}, "mean coordination number": {"bar": "missed, with an error in a change of 13% (15% among films), against a bar of 10% and 69% for predicting no change", "least_change_taken_as_resolved": "17%"}}}, "atoms_in_the_cell": {"Hf": 21, "La": 8, "O": 64, "Sr": 10}, "density_g_per_cm3": 7.444, "youngs_modulus_gpa": 83.748, "mean_coordination": 6.487, "mean_bond_length_angstrom": 2.306, "formation_energy_ev_per_atom": -3.648, "bulk_modulus_gpa": 94.305, "shear_modulus_gpa": 30.972, "failures": [], "structure_from_the_learned_potential": {"cubic_cell_side_angstrom": 11.514, "positions_angstrom": {"Hf": [[7.505, 4.405, 4.581], [11.061, 7.577, 7.316], [4.311, 0.886, 1.323], [0.35, 8.425, 3.546], [3.793, 0.566, 6.057], [4.899, 2.721, 10.093], [9.829, 2.794, 1.748], [9.363, 4.842, 7.221], [0.973, 8.554, 10.237], [9.65, 2.151, 5.286], [3.765, 9.279, 0.472], [9.941, 11.317, 7.859], [4.035, 4.158, 6.602], [8.073, 5.335, 10.422], [5.88, 9.973, 5.451], [7.117, 8.763, 0.649], [3.117, 9.976, 3.71], [2.111, 6.611, 1.29], [6.539, 6.688, 7.008], [7.258, 0.257, 10.961], [3.968, 3.428, 3.472]], "La": [[1.725, 3.286, 0.464], [5.236, 6.871, 3.144], [1.746, 0.442, 9.68], [7.013, 1.959, 7.422], [8.617, 8.232, 4.575], [0.416, 4.863, 4.493], [0.813, 1.109, 3.292], [3.199, 7.747, 6.566]], "O": [[9.033, 6.882, 7.1], [0.742, 10.301, 2.974], [0.138, 2.479, 5.131], [5.285, 7.938, 0.333], [2.908, 9.904, 10.26], [5.855, 1.698, 0.172], [9.487, 4.688, 9.231], [7.591, 2.406, 5.089], [11.026, 7.739, 5.264], [2.002, 8.652, 4.742], [0.034, 0.755, 8.163], [9.565, 2.754, 7.339], [2.756, 7.439, 11.021], [9.239, 0.382, 6.143], [7.495, 10.164, 4.377], [3.204, 8.253, 2.195], [2.913, 1.212, 7.7], [2.579, 4.79, 7.641], [4.937, 7.597, 8.063], [9.577, 4.372, 5.182], [8.234, 7.198, 11.361], [5.839, 0.174, 6.592], [10.909, 7.427, 9.531], [5.363, 10.666, 0.623], [11.455, 3.752, 2.504], [3.385, 1.501, 11.123], [5.116, 3.296, 8.12], [0.099, 10.306, 10.265], [7.09, 7.955, 2.468], [10.175, 9.395, 7.559], [8.102, 10.511, 0.994], [7.029, 9.786, 10.246], [4.666, 8.547, 4.557], [1.416, 7.95, 8.115], [11.341, 1.593, 0.876], [7.109, 6.353, 8.945], [3.352, 5.142, 2.095], [6.437, 4.186, 10.554], [6.014, 0.953, 9.353], [6.931, 8.656, 6.654], [0.9, 5.443, 0.251], [3.073, 10.814, 1.771], [9.785, 1.413, 3.33], [2.793, 2.168, 2.343], [4.361, 2.474, 5.36], [4.868, 5.86, 6.088], [7.177, 6.435, 4.851], [3.902, 10.058, 6.605], [8.701, 0.406, 9.333], [11.346, 5.476, 7.09], [2.335, 0.109, 4.756], [2.724, 4.328, 4.837], [8.469, 1.653, 0.555], [5.718, 4.515, 3.513], [0.79, 6.583, 2.87], [9.18, 4.328, 0.35], [4.779, 11.124, 4.106], [10.034, 8.458, 2.729], [5.314, 2.023, 2.654], [0.584, 8.256, 0.69], [7.352, 4.604, 6.735], [0.876, 2.893, 9.829], [3.617, 4.133, 10.612], [8.436, 3.862, 2.888]], "Sr": [[10.052, 2.406, 10.042], [1.004, 2.779, 7.346], [10.332, 6.478, 1.142], [4.739, 6.238, 10.05], [1.027, 5.367, 9.354], [6.699, 3.558, 1.347], [8.538, 8.384, 9.086], [5.109, 10.126, 8.753], [10.611, 10.452, 1.044], [7.373, 0.582, 3.115]]}}, "structure_relaxed_by_dft": {"cubic_cell_side_angstrom": 11.467, "positions_angstrom": {"Hf": [[7.475, 4.377, 4.546], [10.998, 7.516, 7.268], [4.301, 0.815, 1.382], [0.356, 8.364, 3.531], [3.794, 0.587, 6.047], [4.899, 2.661, 10.08], [9.817, 2.79, 1.712], [9.318, 4.803, 7.186], [0.951, 8.546, 10.145], [9.609, 2.11, 5.265], [3.672, 9.184, 0.5], [9.974, 11.245, 7.844], [4.069, 4.213, 6.593], [8.036, 5.325, 10.383], [5.85, 9.958, 5.402], [6.982, 8.779, 0.655], [3.055, 9.942, 3.728], [2.089, 6.533, 1.277], [6.562, 6.691, 6.95], [7.315, 0.276, 10.873], [3.942, 3.411, 3.484]], "La": [[1.747, 3.256, 0.49], [5.216, 6.858, 3.125], [1.699, 0.475, 9.677], [6.987, 1.978, 7.371], [8.588, 8.258, 4.543], [0.381, 4.85, 4.471], [0.803, 1.112, 3.297], [3.2, 7.701, 6.569]], "O": [[8.974, 6.842, 7.066], [0.753, 10.255, 3.015], [0.129, 2.459, 5.143], [5.193, 7.807, 0.399], [2.835, 9.858, 10.229], [5.874, 1.583, 0.234], [9.462, 4.687, 9.196], [7.556, 2.371, 5.037], [10.972, 7.608, 5.212], [1.971, 8.591, 4.771], [0.082, 0.82, 8.056], [9.446, 2.731, 7.324], [2.701, 7.36, 10.944], [9.235, 0.354, 6.139], [7.463, 10.191, 4.335], [3.097, 8.175, 2.222], [2.982, 1.198, 7.751], [2.711, 4.993, 7.69], [4.975, 7.614, 8.016], [9.536, 4.328, 5.152], [8.133, 7.197, 11.307], [5.818, 0.173, 6.573], [10.828, 7.388, 9.49], [5.309, 10.461, 0.756], [11.46, 3.672, 2.508], [3.403, 1.441, 11.115], [5.082, 3.331, 8.136], [11.458, 10.279, 10.108], [7.061, 7.987, 2.476], [10.131, 9.328, 7.46], [8.061, 10.502, 0.966], [6.955, 9.772, 10.194], [4.631, 8.546, 4.507], [1.382, 7.931, 8.076], [11.347, 1.562, 0.823], [7.091, 6.306, 8.886], [3.268, 5.059, 2.141], [6.449, 4.108, 10.495], [6.017, 0.972, 9.317], [6.937, 8.647, 6.561], [0.849, 5.389, 0.256], [2.997, 10.742, 1.773], [9.753, 1.395, 3.295], [2.793, 2.118, 2.373], [4.388, 2.489, 5.388], [4.887, 5.892, 5.99], [7.203, 6.407, 4.795], [3.887, 10.024, 6.552], [8.706, 0.402, 9.28], [11.308, 5.405, 7.057], [2.302, 0.128, 4.794], [2.67, 4.259, 4.926], [8.512, 1.668, 0.483], [5.687, 4.505, 3.486], [0.741, 6.528, 2.816], [9.161, 4.342, 0.364], [4.726, 11.126, 4.061], [10.004, 8.465, 2.697], [5.284, 2.038, 2.666], [0.597, 8.267, 0.654], [7.297, 4.572, 6.685], [0.926, 2.904, 9.752], [3.659, 4.086, 10.685], [8.409, 3.814, 2.858]], "Sr": [[10.047, 2.429, 9.955], [1.127, 2.81, 7.277], [10.261, 6.531, 1.079], [4.689, 6.163, 9.946], [1.016, 5.365, 9.334], [6.657, 3.536, 1.332], [8.494, 8.379, 9.063], [5.034, 10.144, 8.725], [10.563, 10.439, 1.041], [7.35, 0.602, 3.049]]}}, "run_times": ["melt and quench on the learned potential PET-MAD-S 1.6 (with VASP's single points, to correct its pressure), 6 runs (96 to 103 atoms): 7,459 to 9,236 s each on 4 vCPUs (AMD EPYC, Intel Xeon).", "r²SCAN+rVV10 relaxation in VASP, 6 runs (96 to 103 atoms): 685 to 2,712 s each on 16 vCPUs (AMD EPYC).", "r²SCAN response to a field in VASP, 4 runs (96 to 103 atoms): 2,428 to 4,206 s each on 16 vCPUs (AMD EPYC).", "r²SCAN+rVV10 force constants in VASP, 4 runs (96 to 103 atoms): 793 to 4,722 s each on 16 vCPUs (AMD EPYC, Intel Xeon).", "r²SCAN+rVV10 elastic constants in VASP, 6 runs (96 to 103 atoms): 1,624 to 4,011 s each on 16 vCPUs (AMD EPYC).", "HSE06 levels in VASP, 4 runs (96 to 103 atoms): 426 to 1,035 s each on 16 vCPUs (AMD EPYC).", "r²SCAN optical spectrum in VASP, 4 runs (96 to 103 atoms): 1,130 to 2,276 s each on 16 vCPUs (AMD EPYC).", "r²SCAN response to a field in VASP (again, by damped steps, as the Born charges had missed their sum rule) (103 atoms): 1,940 s on 16 vCPUs (Intel Xeon)."]}